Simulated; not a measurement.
{"formula": "MgIrO4", "space_group": "Pnc2", "property": "Bader charges", "method": {"name": "r²SCAN, with Bader's analysis of the density", "program": "our DFT code", "known_error": "In our tests on over 100 crystals, our DFT code's and VASP's mean charges of an element differed by 0.01 e in the median, and by about 0.3 e at most, in perchlorates, where our DFT code's match a calculation with all the electrons."}, "notes": ["Sites are numbered by element in the order of the structure's list, and are given only where an element's atoms differ by 0.05 e or more.", "A Bader charge is not an oxidation state: in a salt it's usually smaller, and in an alloy it also counts how the atoms share the space.", "Our own script averages the atoms' charges, and gives any maximum of the density on a bond between two like atoms of a non-metal or metalloid to those atoms.", "Electrons between the atoms, as in an electride, count as an atom's unless the density has a maximum there.", "The values leave out spin–orbit coupling.", "The remaining notes are on the crystal's structure and ground state.", "Without a U, r²SCAN can turn an insulating oxide or halide with moments into a metal.", "The magnetic orders were compared without spin–orbit coupling, which is strong on Ir, and can change which is lowest.", "r²SCAN can give a metal moments that are too large, or that the real one lacks, and can choose the wrong order."], "caution": "The crystal's structure or ground state is in some doubt; see the notes after the results.", "structure": {"cell": {"a": 5.171, "b": 4.481, "c": 5.521}, "sites": [["Mg", "2a", 0, 0, 0], ["Ir", "2b", 0.5, 0, 0.2959], ["O", "4c", 0.1894, 0.2141, 0.2828], ["O", "4c", 0.3434, 0.745, 0.542]], "relaxed_in": "r²SCAN", "starting_structure": "a calculated one from the Alexandria database"}, "values": {"mean_charges_e": {"Mg": 1.77, "Ir": 2.26, "O": -1.01}, "charges_of_unlike_sites_e": {"O1": -1.04, "O2": -0.98}, "mean_basin_volumes_Å3": {"Mg": 4.6, "Ir": 10.6, "O": 12.2}}, "ground_state": {"method": "r²SCAN", "program": "our DFT code", "energy_above_hull_meV_per_atom": 53, "magnetic_order": "antiferromagnetic"}, "notes_on_the_results": {"notes": ["The remaining notes are on the crystal's structure and ground state.", "A non-collinear magnetic order, of which none was calculated, is likely to be lower.", "In its magnetic order, a distortion shifts atoms by up to 0.01 Å, which is averaged out in the structure that is given.", "Spin–orbit coupling takes the ground state's density of states at the Fermi level from 0.10 to 0.15 per eV per atom."]}, "run_times": {"this_property": ["Our DFT code, r²SCAN single point with Bader charges (24 atoms, 360 k-points, spin-polarised): 55 s on 16 vCPUs (AMD EPYC)."]}}